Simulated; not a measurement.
{"formula": "Li4MgCd3", "space_group": "P-4m2", "property": "optical response and colour of a metal", "method": {"name": "r²SCAN", "program": "dft", "known_error": "In our tests on 21 metals, its reflectance near 633 nm missed the measured one by 4 percentage points in the median, but by 19 to 28 in copper, TiN and AuAl₂, and in an earlier test by 38 in VN."}, "notes": ["The spectrum is that of independent particles, without local fields or spin–orbit coupling. The free electrons' damping isn't calculated, but taken as 0.1 eV. The transitions between bands are smeared by 0.1 eV, and their lifetimes, which would smooth peaks and dips, are left out.", "A reflectance is a flat surface's at normal incidence, and the colour is that of its mirror reflection in daylight. They and ε are means over polarisations. The film is free-standing and has that mean ε, and the sunlight is AM1.5G. The sphere is far smaller than the wavelength, and a value for a range is a mean over photon energy. The dip is the lowest clear local minimum from 390 to 750 nm, and its place is only rough.", "The lowest plasmon is taken as the first energy at which ε₁ rises through zero with an ε₂ under 2, or under 5 if that zero is sharp. The strongest peak of energy loss can lie far higher."], "caution": "The crystal's structure or ground state is in some doubt; see the notes after the results.", "values": {"unscreened_plasma_energy_of_free_electrons_eV": 6.86, "least_unscreened_plasma_energy_over_polarisations_eV": 6.63, "polarisation_of_plasmon_and_onset": "none, as they are those of the mean ε", "lowest_plasmon_eV": 2.41, "interband_onset_eV": null, "width_of_clear_window_above_plasmon_eV": 0.0, "reflectance_percent": {"450 nm": 42, "550 nm": 72, "633 nm": 88, "650 nm": 89}, "permittivity_at_633_nm": {"ε1": -10, "ε2": 2.3}, "dip_in_reflectance": {"wavelength_nm": 510, "reflectance_percent": 15}, "interband_ε2": {"0.5 eV": 55, "0.75 eV": 31, "1 eV": 13, "1.25 eV": 6.0, "1.5 eV": 3.5, "2 eV": 1.6, "3 eV": 16, "5 eV": 2.0}, "plasmonic_quality_−ε1/ε2_at_633_nm": 4.5, "colour_CIELAB": {"L*": 84, "a*": 21, "b*": 26, "C*": 33}, "sunlight_absorbed_by_an_opaque_piece_percent": 21, "daylight_through_a_10_nm_film_percent": 72, "width_of_hyperbolic_range_eV": 0.0, "absorption_of_a_small_sphere_in_water_um2_per_um3": {"400 to 700 nm": 30, "700 to 1350 nm": 1.5}, "mean_interband_ε2_from_800_to_2500_nm": 18}, "structure": {"cell": {"a": 4.743, "c": 6.717}, "sites": [["Li", "1a", 0, 0, 0], ["Li", "1c", 0.5, 0.5, 0.5], ["Li", "2g", 0, 0.5, 0.2626], ["Mg", "1b", 0.5, 0.5, 0], ["Cd", "1d", 0, 0, 0.5], ["Cd", "2g", 0, 0.5, 0.7485]], "relaxed_in": "r²SCAN", "starting_structure": "a guess, made by putting other elements into another crystal's structure, and relaxing or resizing it with learned potentials"}, "ground_state": {"method": "r²SCAN", "program": "dft", "energy_above_hull_meV_per_atom": 2, "magnetic_order": "none"}, "notes_on_the_results": {"notes": ["The free electrons' plasma energy is 6.86 eV (7.0 across c and 6.6 along c). With the transitions between bands, the lowest plasmon lies at 2.41 eV, where the mean ε₁ rises through zero and ε₂, with the free electrons' part, is 2.1. With such a loss a zero counts only if its width is under a fifth of its energy, and this one's width is 0.14 eV, which depends on the assumed damping. By axis, the lowest plasmons are: 2.42 eV across c and 2.40 eV along c.", "Up to 8 eV, the mean ε₂ of the transitions between bands has a local peak of 16 at 3.0 eV. It is already over 1 at 0.3 eV, the lowest energy that is looked at, so no onset is given. It is over 1 at the plasmon, so no clear window, in which it would stay under 1, opens there.", "Between 0.5 and 5 eV, a small sphere of it in water absorbs with its most prominent peak at 2.28 eV, where its cross-section for each volume is 140 μm² per μm³ and ε is −3.4 + 1.6i. By 5 eV that cross-section has risen further, to 259. The sphere's plasmon needs ε₁ near −3.5 and a small ε₂.", "The remaining notes are on the crystal's structure and ground state.", "Learned potentials relaxed some other structures of this formula and put them higher, and DFT didn't calculate them, so one may still be lower."]}, "run_times": {"this_property": ["r²SCAN single point with independent-particle optics (8 atoms, 392 k-points, 196-point k-mesh for the optics, 88 bands, k·p interpolation between the k-points): 69 s on 4 vCPUs (Intel Xeon)."]}}